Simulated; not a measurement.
{"formula": "Zr6CN", "space_group": "P-31c", "property": "electric field gradients and quadrupole couplings", "method": {"name": "r²SCAN", "program": "dft", "known_error": "In our tests on 74 crystals, 83 quadrupole couplings of various elements lay typically 10% from the measured ones, and within 25% four times in five, though small ones can be far off."}, "notes": ["The gradients are for atoms at rest. Vzz is the tensor's principal value of largest size. A coupling is the size of eQVzz/h, for the isotope's tabulated quadrupole moment Q (Stone, IAEA, INDC(NDS)-0833, 2021)."], "caution": "Some of these results are doubtful; see the notes after them.", "values": {"sites": {"Zr": {"Vzz_1e21_V_per_m2": -12.8, "asymmetry": 0.29, "isotope": "91Zr", "quadrupole_coupling_size_MHz": 54.3, "highest_NQR_line_MHz": 16.0}, "C": {"Vzz_1e21_V_per_m2": -0.09, "asymmetry": 0.0}, "N": {"Vzz_1e21_V_per_m2": -0.06, "asymmetry": 0.0, "Vzz_axis": "along c", "isotope": "14N", "quadrupole_coupling_size_MHz": 0.03, "highest_NQR_line_MHz": 0.023}}}, "structure": {"cell": {"a": 5.715, "c": 10.59}, "sites": [["Zr", "12i", 0.0152, 0.3325, 0.1236], ["C", "2c", "1/3", "2/3", 0.25], ["N", "2b", 0, 0, 0]], "relaxed_in": "r²SCAN", "starting_structure": "a calculated one from the Alexandria database"}, "ground_state": {"method": "r²SCAN", "program": "dft", "energy_above_hull_meV_per_atom": 67, "magnetic_order": "none"}, "notes_on_the_results": {"notes": ["By Löwdin's projections, N's p orbital along the axis of Vzz holds 1.41 electrons, and the two across it 1.41 each on average. These counts move charge from anions to cations, so they compare only between sites with like neighbours, and to about 0.03 electron. In our tests an imbalance of under 0.2 electron followed the gradient poorly.", "At Zr and C, a coarser mesh of k-points may change the gradient by up to a quarter, or by 0.04 × 10²¹ V/m² where it is small."]}, "run_times": {"this_property": ["r²SCAN single point with electric field gradients, 2 runs (16 atoms): 9 s (405 k-points) and 15 s (726 k-points) on 16 vCPUs (AMD EPYC).", "r²SCAN single point (16 atoms, 405 k-points): 12 s on 16 vCPUs (AMD EPYC).", "Together these used 9.6 vCPU-minutes."]}}